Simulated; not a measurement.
{"material": "amorphous Ge₄₄Te₅₀Se₆", "nominal_atomic_percent": {"Ge": 44.0, "Se": 6.0, "Te": 50.0}, "how_its_cells_were_made": "A learned potential (a NEP) cooled 6 melts of about 100 atoms (starting temperature 1200 K) at 0.7 to 6.3 K/ps, under 0.3 GPa, and another, PET-MAD, annealed them. VASP, in r²SCAN+rVV10 without spin, then relaxed each glass's atoms and volume at 0 K. The melts were cooled under a load, which was chosen to bring six trial glasses near their measured densities. So fast a quench leaves more disorder than a real glass has, and the composition may really crystallise or unmix.", "cell": "Number 1 of 6. One cell's values scatter about the glass's.", "atoms_in_the_cell": {"Ge": 44, "Se": 6, "Te": 50}, "structure": {"method": "A learned potential's quench, last relaxed in r²SCAN+rVV10 by our DFT code.", "cubic_cell_side_angstrom": 14.523, "positions_angstrom": {"Ge": [[2.31, 11.38, 14.1], [5.3, 7.64, 5.56], [0.48, 8.53, 8.63], [4.3, 3.87, 14.28], [3.09, 0.32, 12.94], [9.14, 1.43, 11.94], [14.04, 11.23, 2.94], [3.42, 10.61, 7.03], [1.77, 6.35, 13.13], [2.03, 3.67, 0.98], [10.53, 11.71, 12.78], [0.74, 7.44, 6.26], [6.82, 12.17, 5.45], [0.67, 0.63, 2.57], [8.37, 4.63, 14.44], [2.66, 9.14, 3.16], [13.26, 4.37, 6.47], [2.78, 1.79, 5.42], [7.49, 5.25, 7.51], [2.69, 9.3, 10.87], [11.58, 5.19, 11.77], [12.24, 13.91, 9.97], [10.76, 8.74, 10.08], [7.93, 10.0, 8.32], [11.64, 13.56, 3.62], [11.01, 5.64, 4.31], [4.6, 11.55, 13.14], [4.45, 7.87, 0.52], [12.66, 4.66, 0.8], [12.57, 8.64, 6.05], [8.23, 8.29, 2.8], [0.33, 1.31, 8.12], [11.29, 8.23, 14.07], [12.34, 2.28, 5.53], [11.42, 5.29, 8.04], [12.69, 0.3, 7.04], [5.9, 0.73, 6.53], [2.75, 13.0, 6.15], [8.9, 2.11, 8.1], [7.75, 10.44, 14.24], [0.54, 3.66, 11.72], [9.48, 1.02, 1.1], [6.22, 1.79, 14.18], [10.73, 12.46, 6.51]], "Se": [[2.3, 7.26, 9.82], [13.02, 6.42, 13.51], [8.03, 0.06, 13.77], [4.24, 6.18, 13.12], [1.64, 2.92, 3.27], [5.95, 11.76, 0.54]], "Te": [[11.53, 9.69, 3.74], [12.34, 10.0, 11.97], [12.85, 6.98, 9.64], [2.84, 0.36, 8.07], [12.37, 10.7, 7.8], [10.25, 7.14, 6.39], [1.04, 9.83, 5.25], [13.36, 8.81, 1.81], [11.48, 14.13, 12.56], [5.16, 9.46, 11.68], [8.44, 0.22, 5.57], [7.18, 7.89, 0.26], [3.13, 6.28, 5.94], [5.22, 3.15, 5.55], [6.91, 6.2, 3.98], [4.34, 5.94, 2.41], [4.78, 13.52, 11.47], [9.94, 3.31, 5.01], [10.71, 3.36, 13.86], [4.43, 14.2, 4.43], [8.25, 10.99, 11.72], [0.05, 1.1, 10.72], [11.46, 1.86, 9.03], [6.28, 7.77, 8.02], [7.01, 3.36, 11.94], [2.28, 11.66, 2.14], [8.91, 13.45, 2.97], [12.75, 12.92, 1.23], [5.33, 3.8, 8.25], [8.87, 10.43, 5.79], [7.46, 2.76, 1.83], [0.44, 13.74, 4.99], [5.11, 9.89, 4.24], [1.51, 6.24, 1.38], [3.16, 2.77, 11.89], [1.21, 9.15, 13.09], [0.9, 13.36, 13.18], [9.57, 7.0, 12.01], [10.0, 6.32, 1.97], [5.86, 11.82, 8.0], [9.77, 12.71, 9.11], [14.4, 2.72, 14.22], [1.76, 11.17, 9.32], [8.84, 4.4, 9.76], [12.63, 1.62, 3.01], [10.06, 11.2, 0.8], [4.07, 0.57, 0.79], [13.7, 5.84, 4.34], [1.01, 3.83, 7.62], [7.86, 0.19, 9.8]]}}, "density": {"method": "The volume that VASP's r²SCAN+rVV10 gave after the learned potential's quench.", "known_error": "It was about 4% under the measured density in 32 chalcogenide glasses and films.", "g_per_cm3": 5.45}, "thermal_conductivity": {"method": "Calculated by the harmonic theory of Allen and Feldman, in r²SCAN+rVV10 without spin, by our plane-wave PAW DFT code. That relaxed the cell's atoms again at its volume, to 0.003 eV/Å, and found its force constants by perturbation theory, at 300 eV and Γ. They were interpolated to 4×4×4 wavevectors, with the long-ranged forces of the Born charges. A mode's diffusivity sums its couplings to the others by the heat flux, and we gave that sum's delta function a Gaussian's standard deviation of 0.32 meV, which is four spacings of the lower half of the modes. The modes have Bose–Einstein statistics, and the structure is frozen at every temperature. Anharmonicity, the long free paths of sound waves, any electrons' heat and a film's interfaces are left out.", "known_error": "It usually reads low, and it failed its check on changes. For about 35 chalcogenide glasses and films at room temperature, it gave a median of about 0.75 of the measured value, and 0.6 to 1.15 for eight in ten. Most bulk selenides read about 0.7, as did Ge₂Sb₂Te₅, the best-measured film, while one laboratory's films and two Te-rich glasses mostly read high. It followed the changes among bulk Ge–Ga–Se glasses, but among like tellurides it did worse than assuming none. Other temperatures are unchecked, and many such glasses soften or crystallise below 600 K.", "at_300_k_w_per_m_k": 0.159, "along_x_y_and_z_at_300_k_w_per_m_k": [0.16, 0.164, 0.153], "by_temperature_w_per_m_k": {"100 K": 0.147, "150 K": 0.154, "200 K": 0.157, "250 K": 0.158, "300 K": 0.159, "400 K": 0.16, "500 K": 0.16, "600 K": 0.161}}, "dielectric_response": {"method": "Perturbation theory in r²SCAN+rVV10 by our DFT code, on one shifted k-point, with the ions' part from the harmonic modes at Γ. One soft mode can dominate that part in a cell.", "known_error": "These weren't checked against measurements, and defect levels in a quenched cell's gap can inflate them. In 99 chalcogenide cells the electronic constant was a median 6% above that of a method in VASP, and the static one 9%. In this cell, the program warned that the k-points may be too few for this response.", "electronic_dielectric_constant": 19.8, "static_dielectric_constant": 40.7, "mean_born_charges_e": {"Ge": 2.19, "Se": -2.04, "Te": -1.68}}, "notes_on_the_results": {"remarks": ["4 of the 6 melts showed Bragg peaks at first, and ended amorphous only when cooled again, faster."]}, "run_times": ["r²SCAN+rVV10 relaxation, perturbation theory with a field and Allen–Feldman sums in our DFT code (100 atoms): 902 s on 16 vCPUs (AMD EPYC)."]}